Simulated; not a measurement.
{"material": "HfNBr on In₂Se₃-tet", "family": "stacked monolayers of unlike semiconductors", "design": {"first": "In2Se3-tet", "second": "HfNBr"}, "what": "The band offsets of one monolayer on another. The barrier for an electron is the second sheet's conduction edge less the first's, and for a hole the first's valence edge less the second's. Where a sheet's two faces are of different elements, the one named last faces the other sheet. A polar sheet's free structure may be given either way up. No sheet's stability was tested. Structures are Cartesian, in Å.", "method": "Each free sheet is relaxed in r²SCAN+rVV10 within its structure type, after a rough relaxation in PBEsol. Its band edges against the vacuum are HSE06's, with r²SCAN's shift by spin–orbit coupling. A slightly strained common cell, relaxed in r²SCAN+rVV10, adds the dipole that joining makes. It stands for a twisted or incommensurate stack, on which the spacing and binding depend. The sheets' mixing of states and screening of each other are left out, as are excitons, and an alloy is one ordered cell. All is in VASP, without spin polarisation.", "check_against_measurements": {"summary": "No barrier for electrons was scored against a measurement in this family. Five between dichalcogenides of Mo, W or Pt were missed by 0.07 eV on average (Baranowski 2017, Li 2021, Catanzaro 2023, Zhao 2024, Zhang 2025). The one that was found for another sheet, from MoS₂ into BN, is converted from two measurements for holes that disagree (Xing 2020, Huberich 2026), and the calculation is 1.3 eV under their mean. The barrier for holes failed its check, mostly through doubtful measurements that it missed by up to 2.8 eV, as from WSe₂ into SnS₂ (Zribi 2019). It was 0.4 to 0.5 eV too small into BN from three dichalcogenides (Ulstrup 2019, Sushko 2020, Magorrian 2022), and 0.4 too large from MoSe₂ into PbI₂ (Xiao 2020). From WS₂ into GaS it is 0.97 eV, against 0.58 for stoichiometric GaS and 0.92 for a sulphur-poor film (Lu 2021). The least change below is a guess from those misses. No binding energy was checked.", "properties": {"barrier for electrons": {"bar": "unchecked", "least_change_taken_as_resolved": "0.6 eV"}}, "failed": {"barrier for holes": "an error in a change of 1.12 eV, against a bar of 0.35 and 1.07 for predicting no change, mostly through three doubtful measurements among nine"}}, "caution": "Some of these results are doubtful; see the notes after them.", "first": {"name": "In2Se3-tet", "formula": "In2Se3", "structure_type": "the polar α form, whose octahedral In is nearer the other sheet for oct, and whose tetrahedral In for tet", "edges_against_the_facing_vacuum_eV": {"r2SCAN": {"valence": -5.31, "conduction": -4.104}, "HSE06": {"valence": -5.556, "conduction": -3.999}, "HSE06_with_spin_orbit_shift": {"valence": -5.501, "conduction": -3.997}}, "edges_in_this_cell's_zone": ["Γ", "Γ"], "gap_eV": 1.504, "least_direct_gap_eV": 1.504, "vacuum_rise_from_far_to_facing_side_eV": -1.433, "before_relaxing": {"symbols": ["Se", "In", "Se", "In", "Se"], "cell": [[4.0348, 0.0, 0.0], [-2.0174, 3.494239, 0.0], [0.0, 0.0, 20.217328]], "positions": [[0.0, 0.0, 7.0], [0.0, 2.329493, 8.199109], [0.0, 2.329493, 10.819109], [2.0174, 1.164746, 12.018218], [0.0, 0.0, 13.217328]]}, "relaxed": {"symbols": ["Se", "In", "Se", "In", "Se"], "cell": [[4.032916, 0.0, 0.0], [-2.016458, 3.492607, 0.0], [0.0, 0.0, 20.744168]], "positions": [[0.0, 0.0, 7.0], [-0.0, 2.328405, 8.237844], [-0.0, 2.328405, 10.748834], [2.016458, 1.164202, 12.42927], [0.0, 0.0, 13.744168]]}}, "second": {"name": "HfNBr", "formula": "HfNBr", "structure_type": "like β-ZrNCl", "edges_against_the_facing_vacuum_eV": {"r2SCAN": {"valence": -6.532, "conduction": -4.19}, "HSE06": {"valence": -6.974, "conduction": -3.95}, "HSE06_with_spin_orbit_shift": {"valence": -6.949, "conduction": -3.977}}, "edges_in_this_cell's_zone": ["0.17 Å⁻¹ from Γ", "K"], "gap_eV": 2.972, "least_direct_gap_eV": 3.448, "vacuum_rise_from_far_to_facing_side_eV": 0.0, "before_relaxing": {"symbols": ["Br", "Hf", "N", "N", "Hf", "Br"], "cell": [[3.62, 0.0, 0.0], [-1.81, 3.135012, 0.0], [0.0, 0.0, 20.620879]], "positions": [[1.81, 1.045004, 7.0], [0.0, 0.0, 9.010439], [-0.0, 2.090008, 9.460439], [0.0, 0.0, 11.160439], [-0.0, 2.090008, 11.610439], [1.81, 1.045004, 13.620879]]}, "relaxed": {"symbols": ["Br", "Hf", "N", "N", "Hf", "Br"], "cell": [[3.603052, 0.0, 0.0], [-1.801526, 3.120334, 0.0], [0.0, 0.0, 20.526347]], "positions": [[1.801526, 1.040111, 7.0], [0.0, -0.0, 8.972012], [0.0, 2.080223, 9.402258], [0.0, -0.0, 11.124088], [0.0, 2.080223, 11.554334], [1.801526, 1.040111, 13.526347]]}}, "alignment": "type II, with electrons in HfNBr and holes in In₂Se₃-tet, 1.46 eV apart", "barriers_from_first_into_second_eV": {"electron": -0.04, "hole": 1.508}, "stack": {"principal_strains": [[0.0159, 0.0159], [-0.0152, -0.0152]], "spacing_A": 3.541, "rigid_binding_meV_per_A2": 12.53, "rise_of_second_sheet_by_the_dipole_eV": -0.06, "before_relaxing": {"symbols": ["Se", "In", "Se", "In", "Se", "Se", "In", "Se", "In", "Se", "Se", "In", "Se", "In", "Se", "Br", "Hf", "N", "N", "Hf", "Br", "Br", "Hf", "N", "N", "Hf", "Br", "Br", "Hf", "N", "N", "Hf", "Br", "Br", "Hf", "N", "N", "Hf", "Br"], "cell": [[7.096518, 0.0, 0.0], [3.548259, 6.145766, 0.0], [0.0, 0.0, 30.582515]], "positions": [[0.0, 0.0, 13.744168], [2.365506, 0.0, 12.506324], [2.365506, 0.0, 9.995334], [4.731012, 4.097177, 8.314898], [0.0, 0.0, 7.0], [3.548259, 2.048589, 13.744168], [5.913766, 2.048589, 12.506324], [5.913766, 2.048589, 9.995334], [4.731012, 0.0, 8.314898], [3.548259, 2.048589, 7.0], [7.096518, 4.097177, 13.744168], [2.365507, 4.097177, 12.506324], [2.365507, 4.097177, 9.995334], [1.182753, 2.048589, 8.314898], [7.096518, 4.097177, 7.0], [2.084129, 1.194294, 23.582515], [2.08413, 3.242883, 21.610503], [3.858259, 2.218588, 21.180257], [2.08413, 3.242883, 19.458427], [3.858259, 2.218588, 19.028181], [2.084129, 1.194294, 17.056168], [5.632388, 1.194294, 23.582515], [5.632389, 3.242883, 21.610503], [7.406518, 2.218588, 21.180257], [5.632389, 3.242883, 19.458427], [7.406518, 2.218588, 19.028181], [5.632388, 1.194294, 17.056168], [3.858259, 4.267177, 23.582515], [0.31, 0.17, 21.610503], [5.632389, 5.291471, 21.180257], [0.31, 0.17, 19.458427], [5.632389, 5.291471, 19.028181], [3.858259, 4.267177, 17.056168], [7.406518, 4.267177, 23.582515], [3.858259, 0.17, 21.610503], [9.180648, 5.291471, 21.180257], [3.858259, 0.17, 19.458427], [9.180648, 5.291471, 19.028181], [7.406518, 4.267177, 17.056168]]}, "relaxed": {"symbols": ["Se", "In", "Se", "In", "Se", "Se", "In", "Se", "In", "Se", "Se", "In", "Se", "In", "Se", "Br", "Hf", "N", "N", "Hf", "Br", "Br", "Hf", "N", "N", "Hf", "Br", "Br", "Hf", "N", "N", "Hf", "Br", "Br", "Hf", "N", "N", "Hf", "Br"], "cell": [[7.096518, 0.0, 0.0], [3.548259, 6.145766, 0.0], [0.0, 0.0, 30.835678]], "positions": [[0.000809, 0.001346, 13.692554], [2.365101, 0.003649, 12.478223], [2.365248, 0.001404, 9.959866], [4.731272, 4.096066, 8.28921], [9.1e-05, -0.000152, 7.001915], [3.550631, 2.049432, 13.69292], [5.91131, 2.046445, 12.476808], [5.913197, 2.047434, 9.95879], [4.730132, 0.000779, 8.289231], [3.548082, 2.048815, 7.0], [7.093537, 4.095509, 13.670195], [2.368671, 4.096265, 12.478979], [2.366531, 4.097367, 9.960401], [8.2801, 2.049241, 8.289245], [7.096671, 4.097421, 7.001818], [2.084187, 1.194002, 23.835541], [2.08464, 3.242681, 21.848692], [3.85857, 2.218903, 21.396819], [2.085903, 3.241516, 19.6678], [3.858581, 2.21877, 19.217185], [2.080145, 1.191699, 17.220384], [5.632697, 1.193925, 23.835536], [5.632049, 3.242872, 21.848589], [7.406555, 2.218531, 21.396264], [5.631364, 3.242285, 19.667427], [7.406654, 2.218599, 19.220138], [5.629893, 1.196362, 17.218309], [3.858432, 4.267119, 23.835518], [0.309786, 0.170041, 21.848122], [5.632357, 5.291751, 21.396199], [0.309426, 0.169619, 19.665942], [5.632628, 5.291525, 19.220123], [3.858733, 4.263983, 17.218099], [7.406585, 4.266889, 23.835678], [3.858204, 0.170846, 21.848652], [9.18027, 5.291296, 21.39631], [3.858211, 0.172133, 19.667658], [9.180168, 5.291042, 19.220082], [7.410761, 4.269072, 17.247568]]}}, "notes_on_the_results": {"warnings": ["One barrier is too near zero for this method to settle the type of alignment."]}, "run_times": ["r²SCAN+rVV10 relaxation of a free sheet in VASP, on 8×8 k-points (5 atoms): 721 s on 16 vCPUs (AMD EPYC).", "r²SCAN and HSE06 bands of a free sheet in VASP, on 12×12 k-points (5 atoms): 525 s on 16 vCPUs (Intel Xeon).", "r²SCAN bands of a free sheet with spin–orbit coupling in VASP, on 24×24 k-points (5 atoms): 746 s on 16 vCPUs (AMD EPYC).", "r²SCAN+rVV10 relaxation of a free sheet in VASP, on 9×9 k-points (6 atoms): 407 s on 16 vCPUs (AMD EPYC).", "r²SCAN and HSE06 bands of a free sheet in VASP, on 18×18 k-points (6 atoms): 1,938 s on 16 vCPUs (AMD EPYC).", "r²SCAN bands of a free sheet with spin–orbit coupling in VASP, on 36×36 k-points (6 atoms): 774 s on 16 vCPUs (AMD EPYC).", "r²SCAN+rVV10 search for the stack's spacing in VASP, on 3×3 k-points (39 atoms): 1,111 s on 16 vCPUs (AMD EPYC).", "r²SCAN+rVV10 relaxation of the stack in VASP, on 3×3 k-points (39 atoms): 2,017 s on 16 vCPUs (AMD EPYC).", "r²SCAN+rVV10 energy and dipole of the stack in VASP, on 3×3 k-points (39 atoms): 936 s on 16 vCPUs (AMD EPYC).", "r²SCAN+rVV10 energy and dipole of the stack's lower sheet in VASP, on 3×3 k-points (15 atoms): 353 s on 16 vCPUs (Intel Xeon).", "r²SCAN+rVV10 energy and dipole of the stack's upper sheet in VASP, on 3×3 k-points (24 atoms): 532 s on 16 vCPUs (AMD EPYC)."]}